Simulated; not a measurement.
{"formula": "FeInO3", "space_group": "P6_3/mmc", "property": "a calculation that gave no result", "of": {"calculation": "a slab", "settings": {"faces": 3, "most_electrons": 3000, "hybrid_electrons": 1650, "states": true, "thickness": 12, "hybrid": true}, "face": "(0 0 0 1)"}, "method": {"name": "a slab, for the crystal as relaxed in r²SCAN+U (U = 2.5 eV on Fe)", "program": "dft"}, "notes": ["The remaining notes are on the crystal's structure and ground state.", "In our tests on oxides, the gap in r²SCAN with a U missed measured ones by 0.5 eV on average, and was about as often too wide as too narrow.", "r²SCAN+U can choose the wrong magnetic order, or give one to a crystal that really has none."], "caution": "The crystal's structure or ground state is in some doubt; see the notes after the results.", "structure": {"cell": {"a": 3.342, "c": 12.221}, "sites": [["Fe", "2c", "1/3", "2/3", 0.25], ["In", "2a", 0, 0, 0], ["O", "2b", 0, 0, 0.25], ["O", "4f", "1/3", "2/3", 0.0856]], "relaxed_in": "r²SCAN+U (U = 2.5 eV on Fe)", "starting_structure": "a measured one from the Crystallography Open Database"}, "ground_state": {"method": "r²SCAN+U", "program": "dft", "energy_above_hull_meV_per_atom": 11, "magnetic_order": "antiferromagnetic"}, "notes_on_the_results": {"notes": ["The slab of (0 0 0 1) gave no values. A run needed more time or memory than it was given.", "The remaining notes are on the crystal's structure and ground state.", "A non-collinear magnetic order, of which none was calculated, is likely to be lower.", "In its magnetic order, a distortion shifts atoms by up to 0.02 Å, which is averaged out in the structure that is given."]}, "run_times": {"this_calculation": ["The learned potential PET-OMat, first guess at the structure, which DFT may not use (40 atoms): 9 s on 4 vCPUs (AMD EPYC).", "The learned potential PET-OMat, screening and relaxations of candidate slabs, 5 runs: from 10 s (at most 96 atoms) to 9.1 min (at most 200 atoms, 5 faces) on 16 vCPUs (AMD EPYC), summing to 18 min.", "r²SCAN+U relaxation in a fixed cell (80 atoms, 6 k-points, spin-polarised, cell with vacuum, 6 steps): 95 s on 16 vCPUs (Intel Xeon).", "r²SCAN+U single point (80 atoms, 6 k-points, spin-polarised, cell with vacuum): 3.5 min on 4 vCPUs (Intel Xeon Platinum 8259CL).", "r²SCAN+U single point (40 atoms, 30 k-points, spin-polarised): 17 s on 16 vCPUs (AMD EPYC).", "r²SCAN+U relaxation in a fixed cell, 5 runs (spin-polarised, cell with vacuum): from 3.3 min (120 atoms, 6 k-points, 7 steps) to 19 min (240 atoms, 4 k-points, 9 steps) on 16 vCPUs, summing to 34 min.", "r²SCAN+U single point, 10 runs (spin-polarised): from 16 s (80 atoms, 2 k-points, cell with vacuum) to 14 min (240 atoms, 10 k-points, cell with vacuum) on 16 vCPUs, summing to 32 min.", "r²SCAN+U single point with band energies, 4 runs (spin-polarised): from 9 s (40 atoms, 18 k-points, bands at 1 k-point) to 16 min (240 atoms, 10 k-points, bands at 11 k-points, cell with vacuum) on 16 vCPUs (AMD EPYC), summing to 25 min.", "HSE06 single point, 3 runs (spin-polarised): from 41 s (40 atoms, 18 k-points) to 12 min (160 atoms, 2 k-points, cell with vacuum) on 16 vCPUs (AMD EPYC), summing to 15 min.", "r²SCAN+U single point, with its SCF unconverged (80 atoms, 12 k-points, spin-polarised, cell with vacuum): 26 min on 16 vCPUs (AMD EPYC).", "r²SCAN+U single point, unfinished (80 atoms, 12 k-points, spin-polarised, cell with vacuum): 8.3 h on 32 vCPUs (Intel Xeon).", "HSE06 single point, out of memory (160 atoms, 3 k-points, spin-polarised, cell with vacuum): 56 s on 16 vCPUs (AMD EPYC).", "Together these used 308 vCPU-hours."]}}